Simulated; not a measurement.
{"formula": "Ca2As2O7", "space_group": "P-1", "property": "refractive index and optical absorption", "method": {"name": "r²SCAN by independent particles, moved to HSE06's gap, without excitons, local fields, phonons or spin–orbit coupling", "program": "dft", "known_error": "In our tests on 54 crystals with direct gaps over 1.2 eV, it missed the refractive index measured below the gap by 3% on average, while Abbe numbers were about a quarter too high, and absorption near the edge was often only half the measured."}, "notes": ["The remaining notes are on the crystal's structure and ground state.", "The gap in r²SCAN is typically 20 to 30% too narrow, by our tests."], "structure": {"cell": {"a": 6.636, "b": 6.97, "c": 6.996, "alpha": 85.73, "beta": 63.06, "gamma": 82.4}, "sites": [["Ca", "2i", 0.2352, 0.4444, 0.241], ["Ca", "2i", 0.2445, 0.8441, 0.8423], ["As", "2i", 0.2319, 0.9373, 0.3537], ["As", "2i", 0.2975, 0.3376, 0.7416], ["O", "2i", 0.05, 0.9134, 0.6272], ["O", "2i", 0.1475, 0.1819, 0.9319], ["O", "2i", 0.16, 0.4487, 0.6063], ["O", "2i", 0.2495, 0.7773, 0.1807], ["O", "2i", 0.3603, 0.5085, 0.8614], ["O", "2i", 0.3781, 0.1281, 0.2586], ["O", "2i", 0.4539, 0.7911, 0.4351]], "relaxed_in": "r²SCAN", "starting_structure": "a guess, made by putting other elements into another crystal's structure, and relaxing or resizing it with learned potentials"}, "values": {"refractive_index_at_long_wavelengths": 1.75, "electronic_permittivity": 3.06, "refractive_index_at_589_nm": 1.77, "refractive_index_at_589_nm_by_polarisation": {"at 44° from a": 1.75, "at 37° from c": 1.77, "at 46° from a": 1.79}, "birefringence_at_long_wavelengths": 0.03, "birefringence_at_589_nm": 0.033, "abbe_number": 54, "onset_of_direct_absorption_at_1_per_μm_eV": 5.71, "onset_above_band_gap_eV": 0.17, "onset_of_direct_absorption_at_10_per_μm_eV": 6.52, "direct_absorption_at_589_nm_per_μm": 0, "efficiency_of_an_ideal_solar_cell_0.5_μm_thick_by_direct_absorption_percent": 0.0}, "ground_state": {"method": "r²SCAN", "program": "dft", "energy_above_hull_meV_per_atom": 0, "magnetic_order": "none"}, "notes_on_the_results": {"notes": ["Every transition is moved up by 1.21 eV, which makes the least direct gap 5.66 eV, as in HSE06. The band gap in HSE06 is 5.54 eV, and without phonons nothing is absorbed between the two.", "The transition across r²SCAN's least direct gap, at Γ, is allowed: its Kane energy 2|p|²/m is 1.65 eV, as a mean over polarisations.", "Some polarisation reaches 1 per μm at 5.67 eV, and at 6.09 eV all of them do, a spread of 0.43 eV. The first polarisation lies at 18° from a and the last at 16° from b, 85° apart.", "Up to 13 eV, the mean ε₂, smoothed by 0.1 eV, has a peak of 4.8 at 11.6 eV.", "The onsets share the error of HSE06's gap. In our tests on crystals other than halides to which it gave 4 to 6 eV, HSE06 missed 14 measured band gaps by 0.4 eV on average, nearly always too narrow, and 28 edges of absorption by as much, either way."]}, "run_times": {"this_property": ["HSE06 single point with band energies (22 atoms, 3×3×3 k-mesh, bands at 8 k-points): 31 s on 16 vCPUs (AMD EPYC).", "r²SCAN single point with independent-particle optics (22 atoms, 64 k-points, 175 bands, k·p interpolation between the k-points): 39 s on 16 vCPUs (AMD EPYC).", "r²SCAN single point with independent-particle optics (22 atoms, 64 k-points, 1 k-point for the optics, 58 empty bands): 18 s on 16 vCPUs (AMD EPYC).", "Together these used 23 vCPU-minutes."]}}